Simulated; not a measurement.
{"formula": "LiZrPtTl", "space_group": "F-43m", "property": "refractive index and optical absorption", "method": {"name": "r²SCAN by independent particles, moved to HSE06's gap, without excitons, local fields, phonons or spin–orbit coupling", "program": "dft", "known_error": "In our tests on 54 crystals with direct gaps over 1.2 eV, it missed the refractive index measured below the gap by 3% on average, while Abbe numbers were about a quarter too high, and absorption near the edge was often only half the measured."}, "notes": ["If p, d or f levels of Pt and Tl form a band edge, spin–orbit coupling mixes them, which can brighten a weak or forbidden transition, though not one that parity forbids.", "The onsets share the error of HSE06's gap. In our tests on nine compounds of Pd, Pt or Ir without moments, none an oxide, fluoride or chloride, HSE06 missed the measured gap by 0.3 eV on average, either way.", "The remaining notes are on the crystal's structure and ground state.", "In an intermetallic compound, boride, carbide or silicide of a transition metal, the gap in r²SCAN can be too wide as well as too narrow."], "caution": "Some of these results are doubtful; see the notes after them.", "structure": {"cell": {"a": 6.553}, "sites": [["Li", "4a", 0, 0, 0], ["Zr", "4c", 0.25, 0.25, 0.25], ["Pt", "4b", 0.5, 0.5, 0.5], ["Tl", "4d", 0.75, 0.75, 0.75]], "relaxed_in": "r²SCAN", "starting_structure": "a calculated one from the Open Quantum Materials Database"}, "values": {"refractive_index_at_long_wavelengths": 4.16, "electronic_permittivity": 17.3, "refractive_index_at_589_nm": 6.51, "abbe_number": null, "onset_of_direct_absorption_at_1_per_μm_eV": 2.08, "onset_above_band_gap_eV": 0.8, "onset_of_direct_absorption_at_10_per_μm_eV": 2.15, "direct_absorption_at_589_nm_per_μm": 5.0, "efficiency_of_an_ideal_solar_cell_0.5_μm_thick_by_direct_absorption_percent": 11.4}, "ground_state": {"method": "r²SCAN", "program": "dft", "energy_above_hull_meV_per_atom": 78, "magnetic_order": "none"}, "notes_on_the_results": {"notes": ["Every transition is moved up by 0.26 eV, which makes the least direct gap 2.08 eV, as in HSE06. The band gap in HSE06 is 1.28 eV, and without phonons nothing is absorbed between the two.", "The transition across r²SCAN's least direct gap, at X, is weak: its Kane energy 2|p|²/m is 0.85 eV, as a mean over polarisations. That is summed over the 2 transitions within about 0.03 eV of the lowest. The first transition at that point whose mean Kane energy is 1 eV or more lies 0.83 eV higher. But absorption is strong just above that gap, so the transition across the least direct gap doesn't describe the edge.", "Up to 9 eV, the mean ε₂, smoothed by 0.1 eV, has 5 peaks, of which the lowest in energy and the most prominent are 37 at 2.4 eV, 35 at 3.0 eV, 17 at 4.1 eV and 17 at 5.5 eV.", "Light of 589 nm lies above the direct gap, so the index there is the real part of a complex one, which we haven't tested and which can change fast with the wavelength. The index doesn't rise from 656 nm to 486, where it is 5.39 and 4.22, so it has no Abbe number.", "Sunlight (AM1.5G) offers 36.3 mA/cm² above the band gap of 1.28 eV, of which a film 500 nm thick on a mirror, with no reflection at its front, absorbs 12.9 by direct transitions. With only the radiative loss of a perfect absorber with that gap, a film's efficiency would be 11.4%. With so indirect a gap a real film also absorbs with a phonon's help, as silicon does, and could be far more efficient."]}, "run_times": {"this_property": ["HSE06 single point with band energies (4 atoms, 6×6×6 k-mesh, bands at 4 k-points): 11 s on 16 vCPUs (Intel Xeon).", "r²SCAN single point with independent-particle optics (4 atoms, 6×6×6 k-mesh, 48 bands, k·p interpolation between the k-points): 22 s on 4 vCPUs (Intel Xeon).", "r²SCAN single point with independent-particle optics (4 atoms, 6×6×6 k-mesh, 1 k-point for the optics, 17 empty bands): 7 s on 4 vCPUs (Intel Xeon).", "Together these used 4.9 vCPU-minutes."]}}